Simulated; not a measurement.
{"formula": "HgCdS2", "space_group": "Pmn2_1", "property": "point defect", "of": {"defect": "S on Hg's site"}, "method": {"name": "DD-RSH-CAM supercell at one k-point, with the atoms held where r²SCAN+rVV10 left them after a search in PBEsol, and corrected for its size", "program": "VASP 6.6.1, with our DFT code for the band gap and the permittivities, and pydefect 0.10.1 for the correction", "known_error": "This sort of defect wasn't checked systematically, but donors' levels deeper than 0.1 eV were 0.4 eV from measured ones on average, and anion vacancies' 0.2 eV."}, "notes": ["Charges from +4 to 0 were calculated, in a supercell of 48 atoms whose images lie 9.9 Å apart. There, at one mean-value k-point, away from Γ, VASP relaxed 16 defect structures with PBEsol, and then, with r²SCAN+rVV10, the best at each charge that the defect held. A relaxation stops, often at its first step in the second functional, once it is predicted to gain under 4 meV more in the first or 8 meV in the second, and that gain is counted. One that runs out of steps may have up to 50 meV left. The size correction (after Kumagai and Oba) uses a static permittivity of 12.4 to 14.1 by axis.", "VASP then ran DD-RSH-CAM on four of the defect's structures and on the perfect cell, with the atoms held. Those are the states that were stable in r²SCAN or might become so, and the hybrid hasn't tested any other charge. The valence-band top is the perfect cell's highest level, moved by r²SCAN's step from its k-point to the true top, and the gap of 1.6 eV is DD-RSH-CAM's by our DFT code. These values leave out spin–orbit coupling, which narrows the ground state's gap by 0.02 eV. DD-RSH-CAM's share of exact exchange falls from 100% at short range to 14% at long range, which is the inverse of the crystal's electronic permittivity, and is half way between at 0.4 Å.", "The remaining notes are on the crystal's structure and ground state.", "Without spin–orbit coupling, a narrow gap in r²SCAN+rVV10 of a compound of Sb, Te, Hg or Tl can be too wide as well as too narrow."], "caution": "Some of these results are doubtful; see the notes after them.", "structure": {"cell": {"a": 4.162, "b": 7.18, "c": 6.78}, "sites": [["Hg", "2a", 0, 0.0849, 0], ["Cd", "2a", 0, 0.4174, 0.4981], ["S", "2a", 0, 0.0846, 0.6222], ["S", "2a", 0, 0.4207, 0.1242]], "relaxed_in": "r²SCAN+rVV10", "starting_structure": "a calculated one from the Alexandria database"}, "values": {"host_band_gap_eV": 1.6, "stable_charges": [3, 2, 1, 0], "further_charges_may_be_stable": true, "transition_levels": [{"charges": "+3/+2", "above_valence_band_eV": 0.32, "below_conduction_band_eV": 1.28}, {"charges": "+2/+1", "above_valence_band_eV": 0.41, "below_conduction_band_eV": 1.19}, {"charges": "+1/0", "above_valence_band_eV": 0.88, "below_conduction_band_eV": 0.72}]}, "ground_state": {"method": "r²SCAN+rVV10", "program": "our DFT code", "energy_above_hull_meV_per_atom": 25, "magnetic_order": "none"}, "notes_on_the_results": {"notes": ["As the Fermi level rises through the gap, the defect's charge goes from +3 to +2, then +1, then 0. (+3/+2) lies 0.32 eV above the valence-band top and 1.28 eV below the conduction-band bottom. (+2/+1) lies 0.41 eV above the valence-band top and 1.19 eV below the conduction-band bottom. (+1/0) lies 0.88 eV above the valence-band top and 0.72 eV below the conduction-band bottom. No negative state was found to be stable in the gap.", "Counting from the valence-band top, the study from r²SCAN+rVV10's energies, in HSE06's gap of 1.2 eV, has (+2/+1) at 0.24 eV; (+1/0) at 0.58 eV. That puts (+2/+1) 1.00 eV and (+1/0) 0.66 eV below HSE06's conduction-band bottom.", "At a charge of +3, with one unpaired electron and 58% of the atoms' spin on one S, it has 3 S at 2.00 to 2.12 Å, where Hg had 4 S at 2.55 Å (of which 1 S is now 2.86 Å away). At a charge of +2, it has 3 S at 2.01 to 2.61 Å, where Hg had 4 S at 2.55 Å (of which 1 S is now 2.86 Å away), and lies 0.3 Å off the site. At a charge of +1, with one unpaired electron and 44% of the atoms' spin on one S, it has 2 S at 2.02 to 2.09 Å, where Hg had 4 S at 2.55 Å (of which 2 S are now 2.95 Å away), and lies 0.6 Å off the site. At a charge of 0, it has 2 S at 2.15 Å, where Hg had 4 S at 2.55 Å (of which 2 S are now 2.81 to 3.28 Å away), and lies 0.9 Å off the site.", "At a charge of +2, DD-RSH-CAM leaves a force of 0.8 eV/Å, net of any in the perfect cell, on an atom, so that state might gain up to some tenths of an eV by relaxing.", "No run was made at a negative charge, since the search stops where PBEsol shows no level of the defect's own for more electrons, so such a state isn't ruled out.", "Places off the site weren't searched at a charge of +4, and so small an ion may lie lower at one. Only the nearest neighbours are listed, so longer bonds may be left out.", "The charge +2 is stable by only 0.04 eV, which is within this method's error, so it may not be stable at all."]}, "run_times": {"this_property": ["Our DFT code, r²SCAN DFPT permittivity and Born charges with their ground state (8 atoms, 180 k-points, further k-points of its own for the field's response): 51 s on 16 vCPUs (AMD EPYC).", "Our DFT code, RPA@r²SCAN dielectric matrix at one q-point with its ground state (8 atoms, 2 k-points, 845 empty bands, 150 eV screening cutoff): 12 s on 16 vCPUs (AMD EPYC).", "Our DFT code, DD-RSH-CAM single point (8 atoms, 108 k-points): 2.1 min on 16 vCPUs (AMD EPYC).", "Our DFT code, r²SCAN single point, 2 runs (8 atoms): 9 s (54 k-points) and 19 s (180 k-points) on 4 vCPUs (AMD EPYC).", "Our DFT code, r²SCAN single point with band energies (8 atoms, 128 k-points, bands at 142 k-points): 17 s on 16 vCPUs (AMD EPYC).", "Our DFT code, r²SCAN single point with band energies, 2 runs (8 atoms, bands at 4 k-points): 15 s (108 k-points) and 17 s (128 k-points) on 4 vCPUs (AMD EPYC).", "Our DFT code, HSE06 single point (8 atoms, 108 k-points): 58 s on 16 vCPUs (AMD EPYC).", "Our DFT code, r²SCAN DFPT Γ-point phonons, permittivity and Born charges with their ground state (8 atoms, 180 k-points, further k-points of its own for the field's response): 65 s on 16 vCPUs (AMD EPYC).", "pydefect, finite-size charge corrections, 17 runs: 2 to 3 s each on 4 vCPUs (AMD EPYC), summing to 35 s.", "Its runs, timed or not, include those on the perfect crystal, and the semilocal search for the defect's structures."]}}